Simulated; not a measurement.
{"formula": "Ta2N", "space_group": "P-31m", "property": "electron–phonon coupling and superconductivity", "method": {"name": "Harmonic phonons and their coupling to the electrons by linear response in PBEsol, with spin–orbit coupling, and then the isotropic Eliashberg equations, with an assumed μ* of 0.13, the conventional value (arXiv:cond-mat/9604124), which we take at the phonons' root mean square energy", "program": "dft", "known_error": "In our tests on 11 heavy superconductors it gave 0.4 to 3.4 times the measured transition temperatures, and typically 0.8 times."}, "notes": ["The mesh of phonons stands for a supercell 12 Å wide. The electrons' smearing of 0.4 eV, with which the phonons were calculated, can hide a weak charge-density wave.", "A transition temperature of zero means that none was found down to 0.1 K.", "Our own script gets the gap at 0 K, which is Δ and not 2Δ, from the isotropic transition by Mitrović's fit, the coherence length from that gap, and the penetration depth from λ and the plasma energy, as means over directions for a crystal without defects.", "It's in PBEsol since the DFT code's linear response in r²SCAN doesn't take spin–orbit coupling."], "caution": "Some of these results are doubtful; see the notes after them.", "structure": {"cell": {"a": 5.292, "c": 4.928}, "sites": [["Ta", "6k", 0.3333, 0, 0.2466], ["N", "1a", 0, 0, 0], ["N", "2d", "1/3", "2/3", 0.5]], "relaxed_in": "r²SCAN", "starting_structure": "a calculated one from the Materials Project"}, "values": {"electron_phonon_coupling_lambda": 0.39, "lambda_by_the_element_that_moves": {"Ta": 0.35, "N": 0.04}, "three_lowest_branches_share_of_lambda_percent": 34, "most_strongly_coupled_share_of_the_zone_that_gives_half_of_lambda_percent": 43, "superconducting_temperature_K": 0.25, "superconducting_temperature_at_other_mu_star_K": {"0.10": 0.61, "0.16": 0}, "superconducting_temperature_anisotropic_K": 0.29, "superconducting_temperature_by_mcmillans_formula_K": 0.27, "superconducting_temperature_by_allen_and_dynes_formula_K": 0.28, "superconducting_gap_meV": 0.039, "london_penetration_depth_nm": 60, "coherence_length_nm": 1900, "sommerfeld_coefficient_with_phonon_enhancement_mJ_per_K2_per_mol_of_formula_units": 3.2, "states_of_both_spins_at_fermi_level_per_eV_per_atom": 0.33, "plasma_energy_eV": 3.9, "root_mean_square_fermi_speed_1e6_m_per_s": 0.48, "coupling_weighted_logarithmic_mean_phonon_energy_meV": 17, "coupling_weighted_root_mean_square_phonon_energy_meV": 27, "lambda_times_mean_square_phonon_energy_meV2": 280, "phonon_energy_below_which_half_of_lambda_lies_meV": 16, "highest_phonon_energy_meV": 79}, "ground_state": {"method": "r²SCAN", "program": "dft", "energy_above_hull_meV_per_atom": 0, "magnetic_order": "none"}, "notes_on_the_results": {"notes": ["The values aren't for the structure given, but for the one to which it relaxes again in PBEsol without spin–orbit coupling, where its volume is 1.4% smaller.", "The anisotropic transition temperature is from equations that let the gap vary over the Fermi surface, and follow the density of states away from the Fermi level. At a quarter of that temperature, the middle 90% of the states at the Fermi level have gaps of 0.031 to 0.051 meV, a spread of 48% of their mean. With a transition under 1 K, that spread is unsure, and isn't among the values.", "With an eighth of the points on the mesh for the Fermi surface, λ comes out 2% higher, and the transition within 0.1 K. The full mesh's density of states is within 3% of the converged one. The phonons' own mesh wasn't refined. The phonons were calculated directly at only some of the wavevectors that would double the primitive cell, so an instability there could be missed. They are only interpolated at q = (0, 0, 0.5) and q = (0.5, 0, 0.5) in the reciprocal axes of the cell that is given."]}, "run_times": {"this_property": ["PBEsol single point, 2 runs (9 atoms): 3 s (96 k-points) and 13 s (10×10×10 k-mesh) on 4 vCPUs (Intel Xeon).", "PBEsol relaxation (9 atoms, 392 k-points, 7 steps): 44 s on 4 vCPUs (Intel Xeon).", "PBEsol+SOC DFPT electron–phonon coupling with its ground state, Boltzmann resistivity and Eliashberg equations (9 atoms, 324 k-points, 12-point q-mesh, 6,144-point fine k- and q-mesh): 4.0 h on 60 vCPUs (Intel Xeon).", "Together these used 238 vCPU-hours."]}}